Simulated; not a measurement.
{"formula": "La4Cu3MoO12", "space_group": "P2_1/m", "property": "surface energy and band edges", "of": {"face": "(1 0 0)", "termination": "O, with Cu at 1.54 Å, MoO4 at 1.83 Å and 2 O at 2.73 Å beneath it as cut"}, "method": {"name": "r²SCAN on a slab, with HSE06 for the band edges that are marked so", "program": "dft", "known_error": "Magnets with a gap are untested, and on ten faces of other crystals ionisation energies were on average 0.8 eV too low in r²SCAN and 0.4 eV off in HSE06, and up to 1.7 and 1.1 too low."}, "notes": ["The slab was started in the crystal's magnetic order, and no other was tried at the face.", "The band edges are the crystal's own, and leave out the face's states in the gap.", "The moments are sizes, for each element's outermost atoms, however deep those lie. Each is within a sphere whose radius is about 0.4 of its atom's shortest bond, so a change in that bond at the face changes the value by that alone.", "The cut isn't flat, but goes round some atoms.", "The cut breaks 13.9 La–O (2.50 to 2.77 Å) and 2.3 Cu–O (1.95 Å) bonds per nm², for the two new faces together.", "The slab's atoms weren't shaken in DFT, so any distortion that orders the orbitals at the face may have been missed. In our tests with a U on six faces whose ions have a choice of orbitals, shaking lowered two surface energies, by 12 and 23%.", "The slab is bare and stoichiometric. A learned potential (PET-OMat) chose its cut and starting positions, from which r²SCAN relaxed it, with its middle held. A reconstruction may have been missed.", "The remaining notes are on the crystal's structure and ground state.", "r²SCAN can choose the wrong magnetic order, or give one to a crystal that really has none."], "caution": "The crystal's structure or ground state is in some doubt; see the notes after the results.", "values": {"surface_energy_J_per_m2": 0.73, "ionisation_energy_eV": 6.25, "electron_affinity_eV": 5.31, "ionisation_energy_hse06_eV": 7.36, "electron_affinity_hse06_eV": 4.36, "gap_at_face_eV": 0.69, "filled_surface_states_above_valence_top_eV": 0.25, "tensile_surface_stress_averaged_over_directions_N_per_m": 0.9, "outer_atoms_move_out_from_slab_middle_A": {"O": 0.01}, "moment_within_spheres_of_topmost_atoms_μB": {"Cu": 0.59}, "their_moment_within_spheres_in_the_crystal_μB": {"Cu": 0.5}}, "structure": {"cell": {"a": 6.904, "b": 10.875, "c": 7.952, "beta": 90.02}, "sites": [["La", "4f", 0.2384, 0.0008, 0.1304], ["La", "4f", 0.2498, 0.5033, 0.6202], ["Cu", "2e", 0.1093, 0.25, 0.8376], ["Cu", "2e", 0.1104, 0.25, 0.4139], ["Cu", "2e", 0.5403, 0.25, 0.6335], ["Mo", "2e", 0.5816, 0.25, 0.1214], ["O", "2e", 0.2577, 0.25, 0.6259], ["O", "2e", 0.3175, 0.25, 0.1237], ["O", "2e", 0.7132, 0.25, 0.3192], ["O", "2e", 0.7132, 0.25, 0.9233], ["O", "4f", 0.0823, 0.0839, 0.8714], ["O", "4f", 0.0844, 0.0851, 0.3787], ["O", "4f", 0.4155, 0.5847, 0.3727], ["O", "4f", 0.4181, 0.5752, 0.8778]], "relaxed_in": "r²SCAN", "starting_structure": "a measured one from the Crystallography Open Database", "slab": {"atoms": 120, "thickness_A": 20.7, "surface_cell": {"a": 7.95, "b": 10.87, "gamma": 90.0}}}, "ground_state": {"method": "r²SCAN", "program": "dft", "energy_above_hull_meV_per_atom": 21, "magnetic_order": "antiferromagnetic", "kind_of_order_is_decided_in_this_method": false}, "notes_on_the_results": {"notes": ["Relaxing forms new Cu–O bonds of 1.96 Å in place of severed ones.", "Another cut of this face gives 0.62 J/m².", "The remaining notes are on the crystal's structure and ground state.", "The crystal's relaxation began in space group Pm with 40 atoms in the primitive cell, and ended within 0.03 Å of the higher symmetry of space group P2_1/m.", "The magnetic order is undecided, since the lowest states are too close to rank with confidence.", "A non-collinear magnetic order, of which none was calculated, is likely to be lower.", "Without a U, the gap in r²SCAN of a compound with moments on an open d shell can be several times too narrow."]}, "run_times": {"this_property": ["The learned potential PET-OMat, first guess at the structure, which DFT may not use (40 atoms): 11 s on 4 vCPUs (AMD EPYC).", "The learned potential PET-OMat, screening and relaxations of candidate slabs, 4 runs: from 2.6 min (at most 96 atoms, 1 face) to 8.8 min (at most 200 atoms, 6 faces) on 16 vCPUs (AMD EPYC), summing to 22 min.", "r²SCAN relaxation in a fixed cell, 10 runs (spin-polarised, cell with vacuum): from 2.7 min (80 atoms, 9 k-points, 6 steps) to 9.0 min (120 atoms, 12 k-points, 5 steps) on 16 vCPUs (AMD EPYC), summing to 55 min.", "r²SCAN single point, 18 runs (spin-polarised): from 62 s (40 atoms, 60 k-points) to 7.5 min (120 atoms, 15 k-points, cell with vacuum) on 16 vCPUs (AMD EPYC), summing to 53 min.", "r²SCAN single point with band energies, 7 runs (spin-polarised): from 23 s (40 atoms, 12 k-points, bands at 1 k-point) to 12 min (120 atoms, 15 k-points, bands at 17 k-points, cell with vacuum) on 16 vCPUs (AMD EPYC), summing to 47 min.", "HSE06 single point with band energies (40 atoms, 12 k-points, bands at 2 k-points, spin-polarised): 87 s on 32 vCPUs (AMD EPYC).", "HSE06 single point, 5 runs (80 atoms, 6 k-points, spin-polarised, cell with vacuum): 12 to 20 min each on 16 vCPUs (AMD EPYC), summing to 79 min.", "Together these used 69 vCPU-hours.", "These runs were for 5 cuts of its faces together."]}}